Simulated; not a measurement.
{"what": "One Ar atom of 50 eV hits TiN(111), with a full layer of O in the places of the next N, along the normal, as an ion from a plasma would", "aimed_at": "a point 0.1 Å from the highest Ti atom", "series": "Other records change one of the energy, the projectile, the angle, the aim and the surface.", "method": "Born–Oppenheimer dynamics on r²SCAN forces from plane-wave PAW DFT in VASP, at a cutoff of 400 eV, with the PAW files Ti_sv_GW, N_GW_new, O_GW_new and Ar_GW, the Γ point, Gaussian smearing of 0.2 eV and no dipole correction. Our script moved the atoms by velocity Verlet, with a varying time step. The slab was relaxed in r²SCAN, to forces of 0.04 eV/Å, and starts at rest, with no thermal or zero-point motion. The Ar arrives as a neutral atom with 50 eV far from the surface, and stands for an ion that has been neutralised on its way in. The atoms at the slab's back are on weak springs, with friction and a mass of at least 16 daltons, so that they take up the shock as a deep solid would. Atoms over 5.1 Å to the side of the first contact have a weaker friction, which takes up what would have spread sideways, unless the projectile has touched them or they're off their sites. Spin-polarised states are tried as atoms come loose, but only for H and for those with two or more unpaired electrons when free, and not always for fast ones, which can be taken out from 1 Å beyond a bond's length. If a trial's state is lower, and the atom or group that gains the moment is loose, that gets the difference back as motion, having been pulled back by too high a state. Otherwise the difference is lost. Whatever comes clear of the slab is taken out of the cell, and its energy is corrected for the rest of its way by calculating it and the slab apart. The run ends 60 fs after the last atom had 1 eV or was on its way out, or at a limit of time or steps. It goes on for up to 510 fs after the hardest collision while a halogen, or a projectile heavier than He, is driven in and most of the energy is potential, since it may then rebound. If a bond has changed, an atom other than H is over 2 Å from its place, or the slab has gained or lost an atom, it's then relaxed with its back held, which is a sudden quench.", "surface": "The slab was cut from the bulk crystal, with 7 atomic layers, of which 4 are Ti. The lowest 3 are held at the bulk's places. A held layer of O covers its back. The full, ordered layer is an idealised ending. For this impact it was repeated sideways, to 1.75 times the area. The cell is Ti₈₄N₆₃O₄₂, over 162 Å², and 9.2 Å thick. Here only 63 atoms count as its back, and the rest are free.", "known_errors": "This is one trajectory, and no yield or mean. The first collision changes smoothly with the aim and the energy, but what leaves and what damage stays can change wholly with a shift of a few tenths of an Å, as a real surface's vibrations would bring. The surface is undamaged, where one under a plasma is soon disordered. The electrons stay in their ground state, so an ion's neutralisation energy and any heating of the electrons are left out. Along the part of its path that lies no more than 1 Å outside the slab, Lindhard and Scharff's formula puts the projectile's loss to them at 0.8 eV (2% of its energy), which is only a rough guide for so slow an atom. The usual cells' sizes and frictions were tested with the learned potential NEP89 and a ZBL repulsion, on 780 impacts of Ar at 25 to 75 eV on 13 surfaces, against cells of about 800 to 1,500 atoms, which for the amorphous ones were wider but no deeper. The projectile's fate was the same in 97%, and the energy that it kept differed by a mean 0.4% of the impact's. Where either cell lost an atom off its top, both lost as many in about 70%. The counts of broken bonds differed by 28% of their mean. This sort of impact hasn't been checked against measurements.", "doubts": ["Some of these results are doubtful; see the notes after them."], "depths": "Depths count down from the host's top, which is the highest atom of its own elements in the slab at rest, outside any loose molecule, and are negative above that. Bonds are judged by distance.", "first_atoms_near_the_line_of_flight_in_r²SCAN": [{"atom": "O", "depth_Å": -0.93, "off_the_line_by_Å": 1.63, "bonded_to": "3 Ti", "its_shortest_bond_Å": 1.96, "Bader_charge_e": -1.17}, {"atom": "O", "depth_Å": -0.93, "off_the_line_by_Å": 1.74, "bonded_to": "3 Ti", "its_shortest_bond_Å": 1.96, "Bader_charge_e": -1.17}, {"atom": "O", "depth_Å": -0.93, "off_the_line_by_Å": 1.8, "bonded_to": "3 Ti", "its_shortest_bond_Å": 1.96, "Bader_charge_e": -1.17}, {"atom": "Ti", "depth_Å": 0.0, "off_the_line_by_Å": 0.1, "bonded_to": "3 N and 3 O", "its_shortest_bond_Å": 1.96, "Bader_charge_e": 2.06}], "outcome_in_r²SCAN": "The Ar is reflected, and keeps 2.19 eV (4.4% of its energy). Nothing else leaves within 599 fs. No bond is left broken or new.", "the_trajectory_in_r²SCAN": {"fs": 599, "steps": 273, "the_projectile's_greatest_depth_Å": -1.11, "its_closest_approaches_Å": {"N": 2.89, "O": 1.85, "Ti": 1.36}, "what_came_clear": [{"what": "Ar", "through": "the top", "clear_after_fs": 134, "kinetic_energy_far_away_eV": 2.19, "degrees_from_the_normal": 7, "turned_by_degrees": 173, "cost_of_the_rest_of_its_way_when_taken_out_eV": 0.02}], "greatest_kinetic_energy_of_one_of_the_slab's_atoms_eV": {"Ti": {"in_the_trajectory": 32.15, "from_a_head-on_collision_of_two_free_atoms": 49.59}, "N": {"in_the_trajectory": 8.01, "from_a_head-on_collision_of_two_free_atoms": 38.44}, "O": {"in_the_trajectory": 1.87, "from_a_head-on_collision_of_two_free_atoms": 40.84}}, "where_the_energy_is_at_the_end_eV": {"the_motion_of_all_that_left": 2.18, "the_motion_of_all_that_stayed": 7.92, "potential_energy": 8.17, "taken_up_by_friction": 30.59, "lost_by_the_total's_error": 1.13}, "some_steps": {"columns": ["fs", "the projectile's depth, Å", "its kinetic energy, eV", "its nearest atom, Å", "the slab's kinetic energy, eV", "the potential energy, eV"], "rows": [[0.8, -4.25, 50.02, "O 3.70", 0.0, -0.02], [5.0, -3.6, 49.93, "O 3.13", 0.0, 0.01], [9.2, -2.95, 49.41, "O 2.60", 0.0, 0.56], [13.4, -2.31, 46.54, "O 2.15", 0.08, 3.34], [17.7, -1.69, 36.23, "Ti 1.71", 1.1, 12.58], [22.5, -1.2, 7.21, "Ti 1.36", 12.43, 30.48], [31.8, -1.21, 1.21, "O 2.27", 35.49, 13.19], [53.9, -1.82, 1.85, "O 2.92", 23.33, 24.59], [74.0, -2.43, 2.0, "O 3.15", 11.12, 34.96], [94.6, -3.07, 2.08, "O 3.16", 14.48, 29.38], [114.2, -3.7, 2.2, "O 3.14", 13.48, 28.71], [134.2, -4.34, 2.21, "O 3.78", 11.81, 29.12], [174.9, null, null, null, 15.71, 22.38], [590.7, null, null, null, 8.19, 8.23]]}}, "the_hardest_collision": {"about": "The step with the greatest force on the projectile, before anything had left. Its potential energy counts from the slab at rest and the projectile far away, and is a single point in each method on r²SCAN's structures. ", "fs": 22.5, "depth_Å": -1.2, "nearest_atom": "Ti", "distance_Å": 1.36, "r²SCAN_force_eV_per_Å": 89.1, "the_projectile's_kinetic_energy_eV": 7.21, "potential_energy_eV": {"r²SCAN": 30.48, "r²SCAN+rVV10": 30.26, "PBEsol": 29.03, "RPBE": 31.16}, "the_methods'_spread": "2.13 eV, which is 4% of the impact's energy"}, "starting_structure": {"about": "36 atoms at and beneath the first contact, relaxed in r²SCAN. All places are in Cartesian Å, with x and y from the aim, and z from the host's top. The line of flight crosses x = y = 0 at z = 0.00.", "cell": [[-12.934, -4.481, 0.0], [10.347, -8.961, 0.0], [0.0, 0.0, 23.2]], "atoms": ["O 1.63 -0.03 0.93", "O -0.96 1.46 0.93", "O -0.96 -1.53 0.93", "O 1.63 2.95 0.93", "O 1.63 -3.02 0.93", "O -3.54 -0.03 0.93", "O 4.22 1.46 0.93", "O 4.22 -1.53 0.93", "O -0.96 4.45 0.93", "O -3.54 2.95 0.93", "O -0.96 -4.51 0.93", "Ti -0.09 -0.03 0.00", "Ti 2.49 1.46 0.00", "Ti 2.49 -1.53 0.00", "Ti -0.09 2.95 0.00", "Ti -0.09 -3.02 0.00", "Ti -2.68 1.46 0.00", "Ti -2.68 -1.53 0.00", "N 0.77 1.46 -1.25", "N 0.77 -1.53 -1.25", "N -1.82 -0.03 -1.25", "N 3.36 -0.03 -1.25", "N -1.82 2.95 -1.25", "N -1.82 -3.02 -1.25", "N 3.36 2.95 -1.25", "N 0.77 4.45 -1.25", "N 3.36 -3.02 -1.25", "Ti 1.63 -0.03 -2.49", "Ti -0.96 1.46 -2.49", "Ti -0.96 -1.53 -2.49", "Ti 1.63 2.95 -2.49", "Ti 1.63 -3.02 -2.49", "Ti -3.54 -0.03 -2.49", "N -0.09 -0.03 -3.72", "N 2.49 1.46 -3.72", "N 2.49 -1.53 -3.72"]}, "notes_on_the_results": {"doubts": ["The total energy fell by up to 1.13 eV (2% of the impact's energy)."]}, "run_times": ["r²SCAN relaxation in VASP (189 atoms): 7,302 s on 32 vCPUs (Intel Xeon).", "single points of a free atom or molecule in VASP, in several spin states (r²SCAN) (1 atoms): 32 s on 16 vCPUs (AMD EPYC).", "a leg of a r²SCAN trajectory in VASP, 7 runs (190 atoms): 12,082 to 13,034 s each on 32 vCPUs (AMD EPYC, Intel Xeon).", "single points in VASP (r²SCAN, r²SCAN+rVV10, PBEsol, RPBE), 2 runs (189 to 190 atoms): 2,047 to 2,372 s each on 32 vCPUs (AMD EPYC).", "single points of a free atom or molecule in VASP, in several spin states (r²SCAN, r²SCAN+rVV10, PBEsol, RPBE) (1 atoms): 54 s on 16 vCPUs (AMD EPYC).", "r²SCAN single point in VASP, with Bader's charges by critic2 (189 atoms): 1,121 s on 32 vCPUs (AMD EPYC)."]}